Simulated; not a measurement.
{"formula": "La5Tl3", "space_group": "I4/mcm", "property": "a calculation that gave no result", "of": {"calculation": "magnetocrystalline anisotropy", "settings": {"functional": "r2SCAN", "self-consistent": false}}, "method": {"name": "magnetocrystalline anisotropy, for the crystal as relaxed in r²SCAN", "program": "dft"}, "notes": ["The remaining notes are on the crystal's structure and ground state.", "r²SCAN can give a metal moments that are too large, or that the real one lacks, and can choose the wrong order."], "caution": "The crystal's structure or ground state is in some doubt; see the notes after the results.", "structure": {"cell": {"a": 12.862, "c": 6.438}, "sites": [["La", "4b", 0, 0.5, 0.25], ["La", "16k", 0.0879, 0.2179, 0], ["Tl", "4a", 0, 0, 0.25], ["Tl", "8h", 0.1596, 0.6596, 0]], "relaxed_in": "r²SCAN", "starting_structure": "a calculated one from the Materials Project"}, "ground_state": {"method": "r²SCAN", "program": "dft", "energy_above_hull_meV_per_atom": 0, "magnetic_order": "ferromagnetic"}, "notes_on_the_results": {"notes": ["The anisotropy is not settled, since the spins' response to spin–orbit coupling could not be solved.", "The remaining notes are on the crystal's structure and ground state.", "Spin–orbit coupling takes the ground state's density of states at the Fermi level from 0.72 to 0.94 per eV per atom. So large a change may come from a sharp peak, and is then unreliable.", "Spin–orbit coupling takes the ground state's largest spin moment from 0.24 to 0.12 μB."]}, "run_times": {"this_calculation": ["r²SCAN single point with force-theorem magnetic anisotropy, stopped by an error (16 atoms, 81 k-points, spin-polarised): 87 s on 16 vCPUs (AMD EPYC)."]}}